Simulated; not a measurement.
{"subject": "A step of wet etching: the Si–Si bond of SiH₃–SiH₃, attacked in water by H₃PO₄, with 3 further water molecules", "context": "The cluster is a free molecule that stands for one site of silicon, with no lattice to hold it. The etchant is met in hot phosphoric acid. Clusters and etchants are crossed systematically, so this needn't be a workable etch, and one step's rate isn't a film's etch rate.", "cluster_smiles": "[SiH3:1][SiH3:2]", "etchant_smiles": "[OH:3]P(O)(O)=O", "numbered_atoms": "1 is the centre, 2 leaves it, and 3 or an atom like it attacks. Protons on N, O, S and halogens are free to move, so the names are of the starting forms.", "total_charge": 0, "method": {"search": "A learned potential (OrbMol-v2), with a correction for the solvent that we fitted to DFT, searched at random for the complexes, intermediates and saddles, with protons passing directly or by way of the other molecules. It kept only paths on which the named etchant breaks the named bond, though a water may bind the centre too, and which leave the cluster's other bonds whole. So an attack by another of the molecules, on another bond or on a capping group may be faster. Most of that search ran on a quicker network that we taught to copy the potential, which then refined the lowest. All structures are closed shells, so no path by way of radicals, or of the solid's own electrons and holes, was searched.", "structures_and_vibrations": "B3LYP-D4 in PySCF, in a C-PCM continuum of water with SMD's radii (but at least 2 Å for metals), then converged the lowest candidates, followed each saddle downhill to both its ends by relaxations in short steps, and gave the vibrations, by differences of its forces. Its basis is def2-SVP on H to F, and def2-TZVP on heavier atoms without the main groups' f functions, with diffuse functions on N, chalcogens and halogens. Every structure, vibration and energy here is from DFT or beyond. ", "energies": "Final energies are single points by PySCF, in the def2-TZVPD basis with density fitting, in SMD's continuum of water at 25 °C, with SMD18's radii for Br and I and at least 2 Å for each metal. Elements past Kr have def2's scalar-relativistic core potentials, and there is no other relativity, no spin–orbit coupling and no counterpoise correction. The second continuum is C-PCM, with 1.2 times the van der Waals radii (1.32 Å for H, and at least 2.4 Å for metals) and no surface tensions. The values in a vacuum are on the same structures. There most ions with two or more negative charges don't bind their last electrons, which only the basis holds in. CCSD(T) is a composite estimate of its basis limit in a vacuum, with ωB97M-V's solvation energy added: Hartree–Fock in quadruple zeta, MP2's correlation extrapolated from triple and quadruple zeta (both by PySCF), and Psi4's DLPNO-CCSD(T) less its local MP2 in triple zeta, with its normal cut-offs, but for a tight one on pairs and looser ones on triples. The bases are jun-cc-pV(n+d)Z for H, B to F and Al to Cl, cc-pwCVnZ for the d block, and aug-cc-pwCVnZ less its highest diffuse shell for the heavier p block, with core potentials from Cu on. The d block's outer cores and the heavier p block's d shells are correlated, and other cores are frozen. On 14 small reactions of ours, the local approximation was 0.014 eV (0.6% of their mean size) from canonical CCSD(T) on average, and at most 0.04 eV (3%), and bound every complex a little too weakly.", "charges_and_bond_orders": "Charges, Wiberg's bond orders (both in intrinsic atomic orbitals) and frontier levels are ωB97M-V's in SMD. Atoms are numbered by their lines in that point's own structure, and angles are in degrees.", "free_energies": "A free energy adds to each method's energy the zero-point and thermal terms of a rigid rotor and harmonic oscillator, with Grimme's free-rotor entropy for soft modes, at 1 mol/L. Each state is the lowest arrangement that was found for it, with no symmetry number or entropy of conformers, so values are for one bond. Changes of conformer and of hydrogen bonds, the moves of protons away from an intermediate's centre or within the reactants' and products' complexes, and a metal's uptake of water are all taken to be fast.", "barriers_and_rates": "The barrier is the largest rise in free energy along the path, from the separate reactants, their complex, or any intermediate that is reached before that rise's top. B3LYP-D4, with estimated thermal terms, judges which minima off the path are so reached. But where such a minimum seemed deep enough to raise the barrier, and its way in lay within about 30 kJ/mol of that top, ωB97M-V at 25 °C settles it for all methods. Every method's barrier is along the path that is lowest by ωB97M-V, which needn't be its own lowest. Rates are Eyring's, with no tunnelling or recrossing. The continuum is that of pure water at 25 °C at every temperature, which is a rough stand-in for a hot or concentrated bath, and its own entropy is counted in the energy. Bringing molecules together costs a gas's entropy here, so a barrier from the separate reactants probably grows too fast with temperature, by roughly 15 kJ/mol in 100 K, and these rates give no reliable activation energy."}, "known_errors": "These calculations missed their check against measurements, in every method. On 31 measured rates of molecules in water, ωB97M-V's barriers are 13 kJ/mol (17%) off on average, which is over a hundredfold in rate. It orders 49 of 53 clearly different pairs of molecules' rates rightly, but its differences are about as far off as the measured ones are large. Against 19 etch rates of Si, Ge and their compounds, each taken as one site's barrier, it's 27 kJ/mol (30%) off, and orders only 16 of 21 clear pairs rightly, so it doesn't predict selectivities. Its 22 activation energies are 30 kJ/mol (51%) too low on average. No molecule tested an oxidation, fluoride's attack on Si, or any bond of Si or Ge but Si–O, and nothing tested HfO₂, ZrO₂, a low-k film or any III–V compound but AlN. For Si–Si and Si–H bonds, ωB97M-V's barriers are 4 kJ/mol (5%) off on average against five etch rates of silicon, in baths with no oxidant. In our own tests, three new searches in place of the one, with an earlier and less thorough way of following them up, moved 102 barriers by 4 kJ/mol (6%) on average, 13 of them by over 10, and by at most 26. Converging and vibrating the structures again in a triple-zeta basis on every atom moved 21 smaller cases' barriers by 1.2 kJ/mol (1.4%) on average, and by at most 4. The forces leave out the grid's response. Adding it, on a finer grid, moved 34 structures' free energies by 0.3 kJ/mol on average (0.4% of a typical barrier), and by at most 3.", "separate_reactants": {"about": "The zero of every level is the cluster alone at 1 mol/L, and the etchant together with its waters at 1 mol/L, each in the continuum.", "cluster": {"centre": "Si1", "centre's_charge": 0.39, "centre's_neighbours": [{"atoms": "Si1–Si2", "group": "SiH₃, which leaves", "length_ang": 2.348, "bond_order": 1.01, "charge": 0.39}, {"atoms": "Si1–H3", "group": "H", "length_ang": 1.487, "bond_order": 0.96, "charge": -0.13, "angle_from_the_leaving_atom": 110}, {"atoms": "Si1–H4", "group": "H", "length_ang": 1.487, "bond_order": 0.96, "charge": -0.13, "angle_from_the_leaving_atom": 110}, {"atoms": "Si1–H5", "group": "H", "length_ang": 1.487, "bond_order": 0.96, "charge": -0.13, "angle_from_the_leaving_atom": 110}], "highest_filled_eV": -10.248, "lowest_empty_eV": 1.155}, "etchant_with_its_waters": {"molecules": "H₃PO₄ + 3 H₂O", "highest_filled_eV": -11.023, "imaginary_modes_counted_as_real_per_cm": ["14i"]}}, "mechanism": "direct: no adduct of the new group was found to lie on the path", "lowest_path_found": [{"point": "the reactants' complex", "molecules": "H₃PO₄ + Si₂H₆ + 3 H₂O", "free_energy_at_25_C_kJ_per_mol": {"ωB97M-V": 32.5, "PBE0-D3(BJ)": 31.6, "r²SCAN-D4": 32.5, "LC-ωPBE-D3(BJ)": 32.1, "CCSD(T)": 35.9, "ωB97M-V in C-PCM": 37.2}, "energy_without_thermal_terms_by_ωB97M-V_kJ_per_mol": -20.5, "centre": "Si1", "centre's_charge": 0.38, "centre's_neighbours": [{"atoms": "Si1–Si2", "group": "SiH₃, which leaves", "length_ang": 2.354, "bond_order": 1.01, "charge": 0.39}, {"atoms": "Si1–H11", "group": "H", "length_ang": 1.489, "bond_order": 0.96, "charge": -0.13, "angle_from_the_leaving_atom": 110}, {"atoms": "Si1–H12", "group": "H", "length_ang": 1.485, "bond_order": 0.97, "charge": -0.13, "angle_from_the_leaving_atom": 111}, {"atoms": "Si1–H13", "group": "H", "length_ang": 1.485, "bond_order": 0.96, "charge": -0.13, "angle_from_the_leaving_atom": 111}]}, {"point": "saddle 1", "what": "Between the two ends of its descents, Si1–O7 forms, Si1–Si2 breaks, H23 moves from O9 to Si2 and H24 moves from O10 to O9.", "unstable_mode_per_cm": "177i", "that_mode_mostly_changes": ["O10–H24", "Si2–H23", "O9–H24"], "free_energy_at_25_C_kJ_per_mol": {"ωB97M-V": 132.4, "PBE0-D3(BJ)": 129.9, "r²SCAN-D4": 126.6, "LC-ωPBE-D3(BJ)": 143.1, "CCSD(T)": 149.7, "ωB97M-V in C-PCM": 136.8}, "energy_without_thermal_terms_by_ωB97M-V_kJ_per_mol": 83.5, "centre": "Si1", "centre's_charge": 0.89, "centre's_neighbours": [{"atoms": "Si1–Si2", "group": "SiH₃, which leaves", "length_ang": 3.128, "bond_order": 0.24, "charge": -0.14}, {"atoms": "Si1–O7", "group": "O(P)", "length_ang": 1.735, "bond_order": 0.57, "charge": -0.97, "hydrogen_bonds_accepted": 0, "angle_from_the_leaving_atom": 173}, {"atoms": "Si1–H11", "group": "H", "length_ang": 1.471, "bond_order": 0.92, "charge": -0.17, "angle_from_the_leaving_atom": 80}, {"atoms": "Si1–H12", "group": "H", "length_ang": 1.472, "bond_order": 0.93, "charge": -0.14, "angle_from_the_leaving_atom": 71}, {"atoms": "Si1–H13", "group": "H", "length_ang": 1.471, "bond_order": 0.92, "charge": -0.16, "angle_from_the_leaving_atom": 82}], "other_changing_bonds": [{"atoms": "Si2–H23", "length_ang": 2.168, "bond_order": 0.23}, {"atoms": "O9–H23", "length_ang": 1.057, "bond_order": 0.62}, {"atoms": "O9–H24", "length_ang": 1.108, "bond_order": 0.53}, {"atoms": "O10–H24", "length_ang": 1.346, "bond_order": 0.31}]}, {"point": "the products' complex", "molecules": "SiH₅PO₄ + SiH₄ + 3 H₂O", "free_energy_at_25_C_kJ_per_mol": {"ωB97M-V": -53.1, "PBE0-D3(BJ)": -34.5, "r²SCAN-D4": -45.4, "LC-ωPBE-D3(BJ)": -41.6, "CCSD(T)": -45.5, "ωB97M-V in C-PCM": -55.3}, "energy_without_thermal_terms_by_ωB97M-V_kJ_per_mol": -101.0, "centre": "Si1", "centre's_charge": 1.03, "centre's_neighbours": [{"atoms": "Si1–Si2", "group": "SiH₄, which leaves", "length_ang": 4.78, "bond_order": 0, "charge": 0.58}, {"atoms": "Si1–O7", "group": "O(P)", "length_ang": 1.68, "bond_order": 0.66, "charge": -0.97, "hydrogen_bonds_accepted": 0}, {"atoms": "Si1–H11", "group": "H", "length_ang": 1.478, "bond_order": 0.93, "charge": -0.17}, {"atoms": "Si1–H12", "group": "H", "length_ang": 1.478, "bond_order": 0.93, "charge": -0.17}, {"atoms": "Si1–H13", "group": "H", "length_ang": 1.475, "bond_order": 0.94, "charge": -0.15}]}], "barrier": {"at_25_C_kJ_per_mol": {"ωB97M-V": 132.4, "PBE0-D3(BJ)": 129.9, "r²SCAN-D4": 126.6, "LC-ωPBE-D3(BJ)": 143.1, "CCSD(T)": 149.7, "ωB97M-V in C-PCM": 136.8}, "range_over_the_methods_kJ_per_mol": 23.1, "that_range_as_percent_of_ωB97M-V's_barrier": 17, "by_ωB97M-V_it_runs": "from the separate reactants to saddle 1", "its_parts_by_ωB97M-V_kJ_per_mol": {"energy_in_a_vacuum": 56.0, "the_continuum": 27.5, "zero_point_energy": -1.3, "thermal_enthalpy": -2.1, "minus_T_times_entropy": 52.3}, "the_same_rise_by_the_structures'_B3LYP-D4_kJ_per_mol": 146.7}, "rates": [{"celsius": 25, "barrier_by_ωB97M-V_kJ_per_mol": 132.4, "log10_of_the_rate_per_second_with_1_mol_per_L_of_etchant": {"ωB97M-V": -10.4, "PBE0-D3(BJ)": -10.0, "r²SCAN-D4": -9.4, "LC-ωPBE-D3(BJ)": -12.3, "CCSD(T)": -13.4, "ωB97M-V in C-PCM": -11.2}, "log10_of_the_dilute_rate_constant_from_the_separate_reactants_by_ωB97M-V_L_per_mol_s": -10.4}, {"celsius": 80, "barrier_by_ωB97M-V_kJ_per_mol": 142.2, "log10_of_the_rate_per_second_with_1_mol_per_L_of_etchant": {"ωB97M-V": -8.2, "PBE0-D3(BJ)": -7.8, "r²SCAN-D4": -7.3, "LC-ωPBE-D3(BJ)": -9.7, "CCSD(T)": -10.7, "ωB97M-V in C-PCM": -8.8}}, {"celsius": 160, "barrier_by_ωB97M-V_kJ_per_mol": 156.4, "log10_of_the_rate_per_second_with_1_mol_per_L_of_etchant": {"ωB97M-V": -5.9, "PBE0-D3(BJ)": -5.6, "r²SCAN-D4": -5.2, "LC-ωPBE-D3(BJ)": -7.2, "CCSD(T)": -8.0, "ωB97M-V in C-PCM": -6.4}}], "net_reaction": {"about": "That bond's reaction with the neutral reagent, between separate molecules in the continuum with no explicit water, each at 1 mol/L but for water, which is pure. Against eight measured equilibria, ωB97M-V's net reactions are 28 kJ/mol (109%) too favourable for the four in which HF replaces a borate's OH, and 6 (47%) off on average for the rest.", "smiles": "O=P(O)(O)O + [SiH3][SiH3] >> O=P(O)(O)O[SiH3] + [SiH4]", "free_energy_at_25_C_kJ_per_mol": {"ωB97M-V": -81.4, "PBE0-D3(BJ)": -60.4, "r²SCAN-D4": -70.9, "LC-ωPBE-D3(BJ)": -69.9, "CCSD(T)": -78.6, "ωB97M-V in C-PCM": -84.3}, "energy_without_thermal_terms_by_ωB97M-V_kJ_per_mol": -80.9}, "other_saddles_or_held_points": {"about": "These are the structures' own B3LYP-D4 energies, with no thermal terms, above the reactants' complex. None is on the paths above.", "list": [{"between": ["the products' complex", "an intermediate with the bond broken and a new group on the centre"], "is_a_saddle": true, "energy_kJ_per_mol": 107.4, "changing_bonds_ang": ["Si–H 1.92", "O–H 1.05", "O–H 1.48", "O–H 1.17"]}, {"between": ["the reactants' complex", "an intermediate with the bond broken and a new group on the centre"], "is_a_saddle": true, "energy_kJ_per_mol": 136.9, "changing_bonds_ang": ["Si–Si 3.00"]}]}, "starts_in_the_search": 9061, "series": ["Si–SiH₃, with H or SiH₃ on the centre, in which what changes is the number of SiH₃ groups on the centre", "Si–SiH₃, with H or OH on the centre, in which what changes is the number of OH groups on the centre", "Si–SiH₃, with H or F on the centre, in which what changes is the number of F groups on the centre", "MH₃–M′H₃, in which what changes is the elements M and M′", "Si–SiH₃, with H or NH₂ on the centre, in which what changes is the number of NH₂ groups on the centre", "SiH₃–SiH₃ with each etchant"], "structures_ang": {"the separate cluster": ["Si 0.959 0.636 -0.232", "Si -0.959 -0.636 0.233", "H 0.786 1.385 -1.506", "H 1.211 1.614 0.860", "H 2.148 -0.247 -0.360", "H -1.225 -1.594 -0.873", "H -0.777 -1.407 1.492", "H -2.143 0.249 0.387"], "the reactants' complex": ["Si 1.708 1.891 1.473", "Si 3.088 1.676 -0.421", "O -2.121 -0.004 -2.062", "P -1.257 0.993 -1.204", "O -1.838 0.982 0.262", "O 0.214 0.425 -1.140", "O -1.257 2.350 -1.783", "O -3.020 -2.109 -0.844", "O -1.615 -1.378 1.403", "O 0.756 -1.837 0.136", "H 2.483 2.458 2.611", "H 0.571 2.804 1.197", "H 1.171 0.574 1.900", "H 4.445 2.215 -0.124", "H 3.246 0.252 -0.813", "H 2.543 2.438 -1.573", "H -2.456 -0.852 -1.605", "H -1.775 0.111 0.766", "H 0.370 -0.459 -0.694", "H -2.678 -2.940 -1.209", "H -2.604 -2.021 0.045", "H -0.702 -1.647 1.145", "H -1.698 -1.520 2.358", "H 1.620 -1.758 0.573", "H 0.807 -2.645 -0.399"], "saddle 1": ["Si -0.210 1.309 -0.562", "Si 2.086 2.853 0.896", "O -3.002 -0.846 -2.826", "P -1.942 -0.858 -1.655", "O -0.728 -1.679 -1.912", "O -2.853 -1.379 -0.492", "O -1.592 0.640 -1.369", "O -1.506 -1.874 1.718", "O 2.532 -0.317 0.819", "O 0.862 -2.033 0.287", "H -0.301 0.696 0.772", "H -0.497 2.752 -0.611", "H 0.909 0.862 -1.405", "H 2.301 3.867 -0.209", "H 1.151 3.634 1.797", "H 3.385 3.042 1.661", "H -2.661 -0.565 -3.693", "H 0.417 -1.942 -0.593", "H -2.372 -1.582 0.371", "H -1.799 -2.653 2.221", "H -1.553 -1.131 2.343", "H 3.281 -0.422 0.205", "H 2.228 0.694 0.754", "H 1.753 -1.058 0.554", "H 0.112 -2.009 0.928"], "the products' complex": ["Si 0.134 -2.700 -2.579", "Si 1.230 1.907 -1.931", "O -1.450 -0.411 -0.506", "P -0.415 -1.413 0.115", "O 1.005 -0.748 0.095", "O -0.812 -1.938 1.446", "O -0.311 -2.540 -0.967", "O -0.930 0.217 3.170", "O 1.484 0.861 2.046", "O -2.008 1.578 1.043", "H 1.543 -2.278 -2.726", "H -0.758 -1.859 -3.403", "H -0.036 -4.133 -2.886", "H 1.382 3.086 -2.822", "H 0.636 0.792 -2.705", "H 2.566 1.516 -1.422", "H 1.209 -0.096 0.860", "H -1.411 2.311 0.826", "H 0.346 2.272 -0.799", "H -1.217 0.085 4.086", "H -0.961 -0.664 2.727", "H 1.470 1.783 1.745", "H 0.671 0.752 2.596", "H -1.684 0.394 0.083", "H -1.686 1.227 1.908"]}, "run_times": ["search by a learned potential (OrbMol-v2) plus a model of solvation (25 atoms): 841 s on 32 vCPUs (AMD EPYC).", "convergence of saddles, with the descents to their ends, by B3LYP-D4 in C-PCM water, in PySCF, 3 runs (25 atoms): 346 to 929 s each on 8 vCPUs (AMD EPYC, Intel Xeon).", "relaxation of the lowest candidates by B3LYP-D4 in C-PCM water, in PySCF, 2 runs (25 atoms): 296 to 340 s each on 8 vCPUs (AMD EPYC).", "vibrations by B3LYP-D4 in C-PCM water, in PySCF, 4 runs (17 to 25 atoms): 212 to 884 s each on 16 vCPUs (AMD EPYC, Intel Xeon).", "search by a learned potential (OrbMol-v2) plus a model of solvation, 3 runs (5 to 8 atoms): 16 to 161 s each on 4 vCPUs (AMD EPYC).", "relaxation of the lowest candidates by B3LYP-D4 in C-PCM water, in PySCF, 5 runs (5 to 17 atoms): 15 to 276 s each on 4 vCPUs (AMD EPYC).", "vibrations by B3LYP-D4 in C-PCM water, in PySCF, 4 runs (5 to 11 atoms): 13 to 191 s each on 4 vCPUs (AMD EPYC, Intel Xeon).", "search by a learned potential (OrbMol-v2) plus a model of solvation, 2 runs (11 to 17 atoms): 86 to 428 s each on 16 vCPUs (AMD EPYC, Intel Xeon).", "def2-TZVPD single points in PySCF, in four functionals in SMD water, and in ωB97M-V also in C-PCM and a vacuum, 8 runs (5 to 25 atoms): 30 to 807 s each on 4 vCPUs (AMD EPYC)."]}